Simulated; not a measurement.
{"formula": "PbAl(OH)2F3", "space_group": "P-1", "property": "effective masses", "method": {"name": "r²SCAN+rVV10 without spin–orbit coupling or phonons, as the bare bands' conductivity masses, averaged over each edge's carriers at 300 K", "program": "The DFT code and BoltzTraP2 26.3.1"}, "notes": ["A carrier's mass is the harmonic mean over directions.", "The distance to the next band is the least at one k-point, among the states within 0.1 eV of the edge.", "Spin–orbit coupling on its heavy atoms can change the masses markedly.", "Coordinates of k are in the reciprocal axes of the conventional cell.", "The remaining notes are on the crystal's structure and ground state.", "The gap in r²SCAN+rVV10 is typically 20 to 30% too narrow, by our tests.", "With spin–orbit coupling a gap in r²SCAN+rVV10 is usually too narrow, so it needn't be nearer the real one than the gap without."], "caution": "Some of these results are doubtful; see the notes after them.", "structure": {"cell": {"a": 5.047, "b": 6.154, "c": 6.784, "alpha": 104.53, "beta": 90.45, "gamma": 107.56}, "sites": [["Pb", "2i", 0.2034, 0.3164, 0.1913], ["Al", "2i", 0.1622, 0.1884, 0.6726], ["O", "2i", 0.0975, 0.8573, 0.5501], ["O", "2i", 0.0996, 0.8962, 0.1417], ["H", "2i", 0.2668, 0.8116, 0.5286], ["H", "2i", 0.2735, 0.8576, 0.1434], ["F", "2i", 0.2016, 0.4966, 0.773], ["F", "2i", 0.4233, 0.2002, 0.8625], ["F", "2i", 0.4388, 0.259, 0.5071]], "relaxed_in": "r²SCAN+rVV10", "starting_structure": "a measured one from the Crystallography Open Database"}, "values": {"electron_mass_mₑ": 0.97, "electron_masses_by_direction_mₑ": {"at 4° from the normal to the bc plane": 0.75, "at 8° from b": 0.8, "at 8° from the normal to the ab plane": 1.9}, "electron_mass_within_layers_mₑ": 1.1, "electron_density_of_states_mass_mₑ": 1.0, "effective_density_of_conduction_states_at_300_K_per_cm3": 2.5e+19, "conduction_bottom_at": "zone-boundary point k = (0.5, −0.5, 0)", "distance_to_the_next_conduction_band_eV": 0.71, "hole_mass_mₑ": 3.3, "hole_masses_by_direction_mₑ": {"at 10° from the normal to the bc plane": 1.4, "at 16° from b": 6.7, "at 14° from the normal to the ab plane": 13}, "hole_mass_within_layers_mₑ": 8.2, "hole_density_of_states_mass_mₑ": 5.7, "effective_density_of_valence_states_at_300_K_per_cm3": 3.4e+20, "valence_top_at": "zone-boundary point k = (0.5, 0, −0.5)", "distance_to_the_next_valence_band_eV": 0.15}, "ground_state": {"method": "r²SCAN+rVV10", "program": "dft", "energy_above_hull_meV_per_atom": 0, "magnetic_order": "none"}, "notes_on_the_results": {"on_the_method": {"known_error": "We have no test on bands as narrow as its holes', whose masses depend strongly on the functional, and whose real carriers often hop as small polarons."}}, "run_times": {"this_property": ["r²SCAN+rVV10 single point with band energies, 6 runs (18 atoms, 60 k-points): from 7 s (bands at 1 k-point) to 12 s (bands at 261 k-points) on 16 vCPUs (AMD EPYC), summing to 62 s.", "BoltzTraP2, band interpolation and Boltzmann transport (18 atoms, 3 bands, 661 irreducible k-points): 10 s on 4 vCPUs (AMD EPYC).", "Together these used 17 vCPU-minutes."]}}